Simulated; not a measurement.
{"formula": "Sr2Pd5In3", "space_group": "Ibam", "property": "relaxed structure and formation energy", "method": {"name": "r²SCAN", "program": "dft", "known_error": "On alloys and other crystals with few anions or none in our tests, it missed measured formation enthalpies by 0.05 eV per atom and volumes by 1.5% on average. Its competing phases and elements may have used any of our builds. Put on one zero, their energies agreed within 0.13 meV per atom in nine of ten, but about one magnetic run in fifty ended in another state."}, "notes": ["A learned potential took the relaxation's first steps, and DFT finished it. No distortion of lower symmetry was looked for, except any that an order of spins or orbitals brings, so the crystal may be unstable against one.", "The hull is built from a list of measured and predicted phases of these elements, in the same method. Most of those were relaxed by a learned potential and then loosely by DFT, which in a few left the potential's cell as it was.", "In our tests the cohesive energies of 22 transition metals missed by 0.4 eV per atom on average, and a compound carries its elements' errors in proportion.", "The states at the Fermi level are averaged over about 0.1 eV.", "A label such as Pd1 counts that element's sites, in the structure's order.", "The formation energy is relative to fcc Sr (ferromagnetic in r²SCAN, unlike the real metal; the moments lower that metal by about 8 meV per Sr atom), fcc Pd (ferromagnetic in r²SCAN, unlike the real metal; the moments lower that metal by about 10 meV per Pd atom) and tetragonal In.", "Our list of phases has no other structure of this formula, so none was compared."], "structure": {"cell": {"a": 10.999, "b": 13.133, "c": 6.188}, "sites": [["Sr", "8j", 0.2354, 0.1275, 0], ["Pd", "4a", 0, 0, 0.25], ["Pd", "8g", 0, 0.2877, 0.25], ["Pd", "8j", 0.1635, 0.3909, 0], ["In", "4b", 0.5, 0, 0.25], ["In", "8j", 0.0979, 0.8573, 0]], "relaxed_in": "r²SCAN", "before_relaxation": {"source": "a calculated one from the Alexandria database", "space_group": "Ibam", "cell": {"a": 11.129, "b": 13.274, "c": 6.205}, "sites": [["Sr", "8j", 0.2349, 0.1282, 0], ["Pd", "4a", 0, 0, 0.25], ["Pd", "8g", 0, 0.2893, 0.25], ["Pd", "8j", 0.1657, 0.3921, 0], ["In", "4b", 0.5, 0, 0.25], ["In", "8j", 0.0973, 0.8562, 0]]}}, "values": {"formation_energy_eV_per_atom": -0.632, "energy_above_hull_meV_per_atom": 82, "cohesive_energy_eV_per_atom": 3.76, "band_gap_eV": 0.0, "states_at_fermi_level_per_eV_per_atom": 0.44, "unenhanced_sommerfeld_coefficient_mJ_per_K2_per_mol_of_atoms": 1.04, "density_g_per_cm3": 7.82, "volume_Å3_per_atom": 22.35, "magnetic_order": "none", "dimensions_of_bonding": 3, "is_polar": false, "nearest_neighbours_Å": {"Pd–In": 2.66, "Sr–Pd": 3.3}, "neighbours": {"Sr": "10 Pd at 3.30 to 3.68 Å and 6 In at 3.45 to 3.70 Å", "Pd1": "4 In at 2.66 Å, 2 Pd at 3.09 Å and 4 Sr at 3.45 Å", "Pd2": "3 In (2 at 2.68 and 1 at 2.79 Å), 4 Pd (2 at 2.73 and 2 at 3.09 Å) and 4 Sr (2 at 3.48 and 2 at 3.68 Å)", "Pd3": "3 In (1 at 2.66 and 2 at 2.77 Å), 2 Pd at 2.73 Å and 4 Sr (3 at 3.30 and 1 at 3.55 Å)", "In1": "6 Pd (4 at 2.77 and 2 at 2.79 Å), 2 In at 3.09 Å and 4 Sr at 3.70 Å", "In2": "5 Pd (3 at 2.66 and 2 at 2.68 Å) and 4 Sr (2 at 3.45, 1 at 3.53 and 1 at 3.67 Å)"}, "lowest_mixture_of_other_formulas": [{"formula": "SrPd3In2", "space_group": "P6mm", "share_of_atoms": 0.84, "formation_energy_eV_per_atom": -0.719, "structure_is_from": "our own calculations"}, {"formula": "Sr2Pd2In", "space_group": "C2/c", "share_of_atoms": 0.1, "formation_energy_eV_per_atom": -0.71, "structure_is_from": "the Materials Project"}, {"formula": "SrPd2", "space_group": "Fd-3m", "share_of_atoms": 0.06, "formation_energy_eV_per_atom": -0.661, "structure_is_from": "the Materials Project"}], "energy_above_that_mixture_meV_per_atom": 82}, "notes_on_the_results": {"notes": ["No lower state came from starting with parallel spins."]}, "run_times": {"relaxation_and_ground_state": ["The learned potential PET-MAD, first guess at the structure, which DFT may not use (20 atoms): 16 s on 4 vCPUs (Intel Xeon).", "r²SCAN single point, 2 runs (20 atoms): 24 s (80 k-points, light settings) and 59 s (24 k-points, spin-polarised) on 4 vCPUs (Intel Xeon).", "r²SCAN single point, 3 runs (20 atoms): from 18 s (80 k-points, spin-polarised, light settings) to 28 s (256 k-points) on 16 vCPUs (Intel Xeon), summing to 70 s.", "r²SCAN relaxation (20 atoms, 96 k-points, 4 steps): 22 s on 16 vCPUs (Intel Xeon).", "r²SCAN single point with band energies (20 atoms, 135 k-points, bands at 117 k-points): 69 s on 16 vCPUs (Intel Xeon).", "Together these used 50 vCPU-minutes."]}}